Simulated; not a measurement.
{"title": "The resistivity that dilute Ge adds to RhSi", "method": "Plane-wave PAW DFT in our DFT code, at 570 eV with a Fermi–Dirac smearing of 0.1 eV. In a small cell of 64 sites, r²SCAN relaxed each defect from one or more shaken starts with no symmetry, and the lowest end was searched for lower electronic and magnetic states in each functional but LAK, which is run without spin, and only where r²SCAN finds no moment. A moment that gains under 0.01 eV is dropped. That form, and up to two within 0.2 eV of it, were then relaxed with their symmetry held in a large cell of 192 sites at the crystal's own lattice, which chose between them. The resistivity is that of a lone defect in the infinite metal, to all orders in the large cell's self-consistent potential (on 3×3×3 k-points), and is averaged over its equivalent sites and orientations. One at.% is one defect for each 100 of the crystal's atoms. PBEsol, RPBE and LAK take the same structure, scaled to their own volume of the crystal. It's the cold, dilute limit, with no phonons, clusters or Kondo effect, and with no spin–orbit coupling unless that is named.", "our tests": "In our r²SCAN tests on about ten symmetric defects in six good metals, a denser mesh or a smearing of 0.04 eV changed the resistivity by at most 2%, and a cell of half the size by at most 4% (or 5% for one very weak scatterer). On 28 impurities' places, about twice as many fresh starts of the same kinds found nothing lower by more than about 0.01 eV, but other kinds of start often did. The functionals' spread is no bound on the error. Where H, B, C, N, O, F, P, S, Cl or Ar stands for a host atom, it was also searched from farther off that site. That found a lower form or pair at about one site in five, as their records say. Other guests had that search only in a few roomy hosts. About 600 of the searched sites also had a wider search in VASP, which led to a still lower form or pair at about 4% of them, so some of the rest probably have one too.", "lab check": "This method passed its lab check on elemental metals. The main method differed from the measured residual resistivities of 67 solutes and vacancies, in 12 elemental metals, by 30% on average, where our limit for passing is 35%. The 6 vacancies were off by a factor of 1.6 on average (5 too high), and the 12 solutes in cobalt by a factor of 1.6 on average (11 too low). The worst was a magnetic solute, too low by a factor of 4.9 in r²SCAN, but within a quarter in three other functionals. The main method differed from 6 less certain values, among them Ru's only two, by a factor of 2.3 on average. We found no measurement for Rh, Ir or a compound.", "host": {"formula": "RhSi", "structure": "MnP type", "space group": "Pnma (62)", "a, b and c in r²SCAN, Å": [5.545, 3.095, 6.372]}, "defects": [{"defect": "Ge on the Si site", "the added resistivity in the dilute limit, in µΩ·cm per at.%, as a mean over directions": {"r²SCAN": 8.77, "PBEsol": 9.21, "RPBE": 9.35, "LAK": 8.73}, "the methods' range, as % of their mean": 7, "that resistivity along each axis, in r²SCAN": {"a": 19.1, "b": 1.38, "c": 5.86}, "that resistivity from the small cell, in r²SCAN": {"relaxed": 8.94, "with the host's atoms left on their sites": 0.365}, "the relaxed defect, in r²SCAN": {"nearest atoms' distances from it, Å (and those of their sites in the perfect crystal)": ["1 Rh at 2.46 (2.43)", "2 Rh at 2.47 (2.40)", "1 Rh at 2.53 (2.50)", "2 Rh at 2.55 (2.50)", "2 Si at 2.69 (2.67)"], "largest move of a host atom, Å": 0.08, "swelling of the crystal at a fixed number of sites, Å³, from the stress": 2.5, "Bader charge, e": 0.39, "host atoms' median Bader charges, e": {"Si": 0.81, "Rh": -0.81}}, "search": {"starts": 1}, "doubts": ["Some of these results are doubtful; see the notes after them."], "notes_on_the_results": {"doubts": ["Defects add very much in this crystal, as they do in semimetals. The value is only the slope at vanishing concentration, with the pure, cold crystal's Fermi level. A whole at.% would shift and blur the bands, and may add far less, as it may at room temperature."]}}, {"defect": "Ge on the Rh site", "the added resistivity in the dilute limit, in µΩ·cm per at.%, as a mean over directions": {"r²SCAN": 204.0, "PBEsol": 184.0, "RPBE": 199.0, "LAK": 233.0}, "the methods' range, as % of their mean": 24, "that resistivity along each axis, in r²SCAN": {"a": 427.0, "b": 64.6, "c": 120.0}, "that resistivity from the small cell, in r²SCAN": {"relaxed": 145.0, "with the host's atoms left on their sites": 176.0}, "the relaxed defect, in r²SCAN": {"nearest atoms' distances from it, Å (and those of their sites in the perfect crystal)": ["1 Si at 2.53 (2.34)", "2 Si at 2.60 (2.43)", "2 Si at 2.63 (2.53)", "1 Rh at 2.72 (2.84)", "2 Rh at 2.77 (2.87)", "1 Si at 2.78 (2.61)", "1 Rh at 2.83 (2.91)"], "largest move of a host atom, Å": 0.19, "distance from the site's middle, Å": 0.16, "swelling of the crystal at a fixed number of sites, Å³, from the stress": 5.5, "Bader charge, e": 0.05, "host atoms' median Bader charges, e": {"Si": 0.8, "Rh": -0.81}}, "search": {"starts": 1}, "doubts": ["Some of these results are doubtful; see the notes after them."], "notes_on_the_results": {"doubts": ["Defects add very much in this crystal, as they do in semimetals. The value is only the slope at vanishing concentration, with the pure, cold crystal's Fermi level. A whole at.% would shift and blur the bands, and may add far less, as it may at room temperature.", "The small cell's value is 29% lower, so the large one's may not have converged."]}}], "where it sits": {"about": "Each place's energy over the lowest one's, in eV, with any host atom that it replaces returned to the crystal. Vibrations are left out, and this doesn't say how much dissolves. The energies depend on the host's chemical potentials, and are given at the two outer bounds, where one of its own point defects costs nothing. A compound that forms a second phase first can stop an eV or more short of either. A functional is left out if those defects lack it, or if in it they would form by themselves. A place that is lowest at both bounds is lowest at any composition, and otherwise these don't settle it.", "at the bound that is rich in Rh": {"on the Si site": {"r²SCAN": 0.0, "PBEsol": 0.0, "RPBE": 0.0}, "on the Rh site": {"r²SCAN": 6.0, "PBEsol": 5.82, "RPBE": 5.42}}, "at the bound that is rich in Si": {"on the Si site": {"r²SCAN": 0.21, "PBEsol": 0.21, "RPBE": 0.25}, "on the Rh site": {"r²SCAN": 0.0, "PBEsol": 0.0, "RPBE": 0.0}}, "halfway between those": {"on the Si site": {"r²SCAN": 0.0, "PBEsol": 0.0, "RPBE": 0.0}, "on the Rh site": {"r²SCAN": 2.9, "PBEsol": 2.8, "RPBE": 2.59}}}, "series": ["The resistivity of Ge in place of an atom in conductors for wiring (those whose own defects typically add over 60 µΩ·cm per at.%)", "The resistivity of foreign atoms on the Si site of RhSi", "The resistivity of foreign atoms on the Rh site of RhSi"], "structures, in r²SCAN": {"crystal": {"primitive vectors, Å": [[0.0, -3.0947, 0.0], [-5.545, 0.0, 0.0], [0.0, 0.0, -6.3721]], "atoms, Å": ["Si -1.7534 -2.3211 -0.3642", "Si -3.7915 -0.7737 -6.008", "Si -4.5259 -2.3211 -2.8219", "Si -1.0191 -0.7737 -3.5502", "Rh -2.7604 -2.3211 -4.4763", "Rh -2.7846 -0.7737 -1.8959", "Rh -5.5329 -2.3211 -5.0819", "Rh -0.0121 -0.7737 -1.2902"], "supercell, in primitive vectors": [[-3, 2, 0], [-3, -2, 0], [3, 0, 2]]}, "Ge on the Si site": {"place in the crystal, Å": [-1.753, -2.321, -0.364], "nearest atoms, from there": ["Ge 0.004 0 -0.024", "Rh 1.789 0 1.674", "Rh -1.043 -1.62 -1.56", "Rh -1.043 1.62 -1.56", "Rh -1.019 0 2.287", "Rh 1.756 -1.605 -0.942", "Rh 1.756 1.605 -0.942", "Si -2.049 1.561 0.731", "Si -2.049 -1.561 0.731", "Si 0 -3.119 0.001", "Si 0 3.119 0.001", "Si 0.729 1.547 3.186", "Si 0.729 -1.547 3.186", "Si 0.736 -1.558 -3.192", "Si 0.736 1.558 -3.192", "Si 2.761 0 -2.441", "Si -2.76 0 -2.444", "Si 3.51 -1.55 0.724", "Si 3.51 1.55 0.724", "Rh 1.766 -3.095 1.655", "Rh 1.766 3.095 1.655", "Rh -1.008 3.098 2.258", "Rh -1.008 -3.098 2.258", "Rh -3.78 0 1.654", "Rh -3.805 1.554 -0.925", "Rh -3.805 -1.554 -0.925", "Rh -1.005 0 -4.105"]}, "Ge on the Rh site": {"place in the crystal, Å": [-2.76, -2.321, -4.476], "nearest atoms, from there": ["Ge 0.033 0 0.159", "Si -1.068 -1.665 -1.559", "Si -1.068 1.665 -1.559", "Si -1.899 0 1.785", "Si 1.092 0 -2.414", "Si 1.839 -1.694 0.95", "Si 1.839 1.694 0.95", "Rh 2.656 0 -0.574", "Rh -2.691 0 -0.608", "Rh -0.021 -1.497 2.492", "Rh -0.021 1.497 2.492", "Rh 0.006 -3.155 0.002", "Rh 0.006 3.155 0.002", "Si -1.75 -3.14 1.657", "Si -1.75 3.14 1.657", "Si 1.025 3.141 -2.262", "Si 1.025 -3.141 -2.262", "Rh -0.023 1.581 -3.755", "Rh -0.023 -1.581 -3.755", "Si 3.755 0 1.67", "Si -3.791 1.566 0.91", "Si -3.791 -1.566 0.91", "Si 1.019 0 4.088", "Rh -2.765 -3.126 -0.602", "Rh -2.765 3.126 -0.602", "Rh 2.775 3.165 -0.615", "Rh 2.775 -3.165 -0.615"]}}, "run_times": ["r²SCAN relaxation of the perfect crystal in our DFT code (8 atoms): 25 s on 8 vCPUs (AMD EPYC).", "r²SCAN relaxations from several starts, without symmetry, in our DFT code, 2 runs (64 atoms): 357 to 557 s each on 16 vCPUs (AMD EPYC, Intel Xeon 6975P-C).", "r²SCAN search for lower electronic states in our DFT code, 2 runs (64 atoms): 366 to 568 s each on 16 vCPUs (AMD EPYC 9R45, Intel Xeon).", "PBEsol stresses of the perfect crystal, for its volume, in our DFT code (8 atoms): 35 s on 8 vCPUs (AMD EPYC).", "PBEsol search for lower electronic states in our DFT code, 2 runs (64 atoms): 262 to 322 s each on 16 vCPUs (Intel Xeon, Intel Xeon 6975P-C).", "RPBE stresses of the perfect crystal, for its volume, in our DFT code (8 atoms): 33 s on 8 vCPUs (AMD EPYC).", "RPBE search for lower electronic states in our DFT code, 2 runs (64 atoms): 233 to 453 s each on 16 vCPUs (Intel Xeon, Intel Xeon 6975P-C).", "r²SCAN relaxation in our DFT code, 2 runs (192 atoms): 549 to 665 s each on 16 vCPUs (AMD EPYC, Intel Xeon).", "r²SCAN residual resistivity in our DFT code, 6 runs (64 to 192 atoms): 255 to 834 s each on 16 vCPUs (Intel Xeon, Intel Xeon 6975P-C).", "PBEsol residual resistivity in our DFT code, 2 runs (192 atoms): 289 to 1,133 s each on 16 vCPUs (AMD EPYC, Intel Xeon Platinum 8375C).", "RPBE residual resistivity in our DFT code, 2 runs (192 atoms): 434 to 838 s each on 16 vCPUs (AMD EPYC, Intel Xeon 6975P-C).", "LAK stresses of the perfect crystal, for its volume, in our DFT code (8 atoms): 53 s on 8 vCPUs (AMD EPYC).", "LAK residual resistivity in our DFT code, 2 runs (192 atoms): 625 to 1,133 s each on 16 vCPUs (AMD EPYC 9755, Intel Xeon 6975P-C).", "r²SCAN single point on the perfect supercell in our DFT code, 2 runs (64 to 192 atoms): 18 to 45 s each on 16 vCPUs (AMD EPYC).", "PBEsol single point on the perfect supercell in our DFT code (192 atoms): 60 s on 16 vCPUs (Intel Xeon).", "RPBE single point on the perfect supercell in our DFT code (192 atoms): 29 s on 16 vCPUs (AMD EPYC).", "r²SCAN stresses of the perfect crystal, for its volume, in our DFT code (8 atoms): 57 s on 8 vCPUs (AMD EPYC)."]}